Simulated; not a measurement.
{"formula": "MnPtGa", "space_group": "P6_3/mmc", "property": "surface energy and work function", "of": {"face": "(0 0 0 1)", "terminations": ["Mn, with PtGa at 1.39 Å beneath it as cut", "PtGa, with Mn at 1.39 Å beneath it as cut"]}, "method": {"name": "r²SCAN on a slab", "program": "dft", "known_error": "In our r²SCAN tests on four faces of Fe and Ni, work functions were 0.25 to 1.0 eV too low, and Fe's mean surface energy matched measurement; other magnets' are untested."}, "notes": ["The slab was started in the crystal's magnetic order, and no other was tried at the face.", "The surface stress is rough: in our test on one face of a metal, it went from 0.8 to 1.9 N/m with the mesh and the thickness.", "The moments are sizes, for each element's outermost atoms, however deep those lie. Each is within a sphere whose radius is about 0.4 of its atom's shortest bond, so a change in that bond at the face changes the value by that alone.", "The cut breaks 18.5 Mn–Ga (2.86 Å), 18.5 Mn–Pt (2.86 Å), 12.3 Pt–Ga (2.79 Å) and 6.2 Mn–Mn (2.79 Å) bonds per nm², for the two new faces together.", "The slab's two sides differ, so its energy and stress are their means, and any pair of numbers is in the order of the terminations.", "The slab is bare and stoichiometric. A learned potential (PET-OMat) chose its cut and starting positions, from which r²SCAN relaxed it, with its middle held. A reconstruction may have been missed, and no other thickness was tried.", "The values leave out spin–orbit coupling.", "The remaining notes are on the crystal's structure and ground state.", "r²SCAN can give a metal moments that are too large, or that the real one lacks, and can choose the wrong order.", "r²SCAN's large moments on Mn made several metals' volumes over 5% too large in our tests."], "values": {"mean_surface_energy_J_per_m2": 1.27, "work_function_eV": [3.14, 4.82], "mean_tensile_surface_stress_averaged_over_directions_N_per_m": 1.4, "outer_atoms_move_out_from_slab_middle_A": [{"Mn": -0.13}, {"Pt": -0.19, "Ga": 0.02}], "moment_within_spheres_of_topmost_atoms_μB": [{"Mn": 4.26}, {"Mn": 3.98}], "their_moment_within_spheres_in_the_crystal_μB": [{"Mn": 4.03}, {"Mn": 4.03}]}, "structure": {"cell": {"a": 4.326, "c": 5.577}, "sites": [["Mn", "2a", 0, 0, 0], ["Pt", "2c", "1/3", "2/3", 0.25], ["Ga", "2d", "1/3", "2/3", 0.75]], "relaxed_in": "r²SCAN", "starting_structure": "a measured one from the Crystallography Open Database", "slab": {"atoms": 12, "thickness_A": 11.2, "surface_cell": {"a": 4.33, "b": 4.33, "gamma": 120.0}}}, "ground_state": {"method": "r²SCAN", "program": "dft", "energy_above_hull_meV_per_atom": 0, "magnetic_order": "ferromagnetic"}, "notes_on_the_results": {"notes": ["Another cut of this face gives 1.25 J/m²."]}, "run_times": {"this_property": ["The learned potential PET-OMat, first guess at the structure, which DFT may not use (6 atoms): 10 s on 4 vCPUs (Intel Xeon).", "The learned potential PET-OMat, screening and relaxations of candidate slabs, 3 runs (at most 96 atoms): from 34 s (1 face) to 3.5 min (13 faces) on 16 vCPUs, summing to 4.7 min.", "r²SCAN relaxation in a fixed cell (12 atoms, 81 k-points, spin-polarised, cell with vacuum, 5 steps): 49 s on 4 vCPUs (Intel Xeon 6975P-C).", "r²SCAN relaxation in a fixed cell (24 atoms, 45 k-points, spin-polarised, cell with vacuum, 5 steps): 5 s on one H100 GPU.", "r²SCAN relaxation in a fixed cell, 4 runs (spin-polarised, cell with vacuum): from 42 s (18 atoms, 63 k-points, 5 steps) to 2.9 min (24 atoms, 81 k-points, 5 steps) on 16 vCPUs (AMD EPYC), summing to 7.8 min.", "r²SCAN single point, 4 runs (spin-polarised): from 21 s (6 atoms, 2,028 k-points) to 4.2 min (6 atoms, 2,184 k-points) on 4 vCPUs, summing to 7.9 min.", "r²SCAN single point, 2 runs (spin-polarised): 4 s (12 atoms, 1,248 k-points) and 5 s (24 atoms, 104 k-points, cell with vacuum) on one H100 GPU.", "r²SCAN single point, 6 runs (spin-polarised): from 54 s (12 atoms, 1,260 k-points) to 3.7 min (24 atoms, 104 k-points, cell with vacuum) on 16 vCPUs (AMD EPYC), summing to 12 min.", "Together these used 7.1 vCPU-hours and 13 s of an H100.", "These runs were for 6 cuts of its faces together."]}}